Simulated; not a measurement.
{"formula": "BaCu4Se4", "space_group": "I4/m", "property": "electric field gradients and quadrupole couplings", "method": {"name": "r²SCAN", "program": "dft", "known_error": "In our tests on 74 crystals, 83 quadrupole couplings of various elements lay typically 10% from the measured ones, and within 25% four times in five, though small ones can be far off."}, "notes": ["The gradients are for atoms at rest. Vzz is the tensor's principal value of largest size. A coupling is the size of eQVzz/h, for the isotope's tabulated quadrupole moment Q (Stone, IAEA, INDC(NDS)-0833, 2021)."], "caution": "Some of these results are doubtful; see the notes after them.", "structure": {"cell": {"a": 9.787, "c": 4.074}, "sites": [["Ba", "2a", 0, 0, 0], ["Cu", "8h", 0.0796, 0.3884, 0], ["Se", "8h", 0.2372, 0.5762, 0]], "relaxed_in": "r²SCAN", "starting_structure": "a calculated one from the Alexandria database"}, "values": {"sites": {"Ba": {"Vzz_1e21_V_per_m2": -1.63, "asymmetry": 0.0, "isotope": "137Ba", "quadrupole_coupling_size_MHz": 9.3, "highest_NQR_line_MHz": 4.65}, "Cu": {"Vzz_1e21_V_per_m2": 2.12, "asymmetry": 0.29, "Vzz_axis": "at right angles to c", "isotope": "63Cu", "quadrupole_coupling_size_MHz": 11.3, "highest_NQR_line_MHz": 5.71}, "Se": {"Vzz_1e21_V_per_m2": -13.3, "asymmetry": 0.76}}}, "ground_state": {"method": "r²SCAN", "program": "dft", "energy_above_hull_meV_per_atom": 99, "magnetic_order": "none"}, "notes_on_the_results": {"notes": ["By Löwdin's projections, Cu's d orbitals hold 9.72 electrons, and dxy + dx²−y² − (dxz + dyz)/2 − dz² is −0.06, with z along the axis of Vzz. These counts move charge from anions to cations, so they compare only between sites with like neighbours, and to about 0.03 electron. A positive imbalance makes Vzz more positive, but uneven p orbitals, which aren't counted, often outweigh it.", "At Ba and Se, a coarser mesh of k-points may change the gradient by up to a quarter, or by 0.04 × 10²¹ V/m² where it is small."]}, "run_times": {"this_property": ["r²SCAN single point with electric field gradients, 2 runs (9 atoms): 20 s (1,029 k-points) and 23 s (2,187 k-points) on 16 vCPUs (Intel Xeon).", "r²SCAN single point (9 atoms, 648 k-points): 14 s on 16 vCPUs (Intel Xeon).", "Together these used 15 vCPU-minutes."]}}